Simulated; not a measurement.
{"formula": "GdAg2FeO4", "space_group": "P-3m1", "property": "band gap", "method": {"name": "HSE06, without phonons or spin–orbit coupling", "program": "dft", "known_error": "In our tests on 44 magnetic insulators of 3d metals, HSE06 missed the measured gap, mostly an edge of absorption, by 0.7 eV on average, and was usually too wide."}, "notes": ["Whether the gap is direct is judged in the zone of the magnetic cell, which is 4 times as large as the crystal's primitive cell and folds its bands.", "HSE06 with spin–orbit coupling isn't set up here for magnets.", "The remaining notes are on the crystal's structure and ground state.", "r²SCAN+U can choose the wrong magnetic order, or give one to a crystal that really has none."], "caution": "The crystal's structure or ground state is in some doubt; see the notes after the results.", "values": {"band_gap_eV": 2.39, "gap_type": "direct", "least_direct_gap_eV": 2.39, "band_gap_with_spin_orbit_eV": null, "sizes_of_the_largest_moments_within_atomic_spheres_μB": {"Gd": 6.84, "Fe": 4.11}}, "structure": {"cell": {"a": 3.327, "c": 12.442}, "sites": [["Ag", "2d", "1/3", "2/3", 0.2611], ["Gd", "1a", 0, 0, 0], ["Fe", "1b", 0, 0, 0.5], ["O", "2d", "1/3", "2/3", 0.095], ["O", "2d", "1/3", "2/3", 0.4274]], "relaxed_in": "r²SCAN+U (U = 2.5 eV on Fe)", "starting_structure": "a calculated one from the Open Quantum Materials Database"}, "ground_state": {"method": "r²SCAN+U", "program": "dft", "energy_above_hull_meV_per_atom": 146, "band_gap_eV": 1.6, "magnetic_order": "antiferromagnetic"}, "notes_on_the_results": {"notes": ["The remaining notes are on the crystal's structure and ground state.", "A non-collinear magnetic order, of which none was calculated, is likely to be lower.", "In its magnetic order, a distortion shifts atoms by up to 0.02 Å, which is averaged out in the structure that is given."]}, "run_times": {"this_property": ["HSE06 single point with band energies (32 atoms, 18 k-points, bands at 6 k-points, spin-polarised): 2.8 min on 32 vCPUs (Intel Xeon)."]}}